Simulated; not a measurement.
{"formula": "Mg2Ru12P7", "space_group": "P-6", "property": "optical response and colour of a metal", "method": {"name": "r²SCAN", "program": "dft", "known_error": "In our tests on 21 metals, its reflectance near 633 nm missed the measured one by 4 percentage points in the median, but by 19 to 28 in copper, TiN and AuAl₂, and in an earlier test by 38 in VN."}, "notes": ["The spectrum is that of independent particles, without local fields or spin–orbit coupling. The free electrons' damping isn't calculated, but taken as 0.1 eV. The transitions between bands are smeared by 0.1 eV, and their lifetimes, which would smooth peaks and dips, are left out.", "A reflectance is a flat surface's at normal incidence, and the colour is that of its mirror reflection in daylight. They and ε are means over polarisations. The film is free-standing and has that mean ε, and the sunlight is AM1.5G. The sphere is far smaller than the wavelength, and a value for a range is a mean over photon energy.", "The lowest plasmon is taken as the first energy at which ε₁ rises through zero with an ε₂ under 2, or under 5 if that zero is sharp. The strongest peak of energy loss can lie far higher. Over 8 eV ε₁ often grazes zero, so the plasmon can be many eV wide, and another zero could have counted. Its energy hasn't been tested against measurement."], "caution": "The crystal's structure or ground state is in some doubt; see the notes after the results.", "structure": {"cell": {"a": 9.397, "c": 3.798}, "sites": [["Mg", "1a", 0, 0, 0], ["Mg", "1d", "1/3", "2/3", 0.5], ["Ru", "3j", 0.1238, 0.4256, 0], ["Ru", "3j", 0.3971, 0.1967, 0], ["Ru", "3k", 0.0337, 0.793, 0.5], ["Ru", "3k", 0.5411, 0.4539, 0.5], ["P", "1e", "2/3", "1/3", 0], ["P", "3j", 0.0596, 0.6359, 0], ["P", "3k", 0.2772, 0.0297, 0.5]], "relaxed_in": "r²SCAN", "starting_structure": "a calculated one from the Alexandria database"}, "values": {"unscreened_plasma_energy_of_free_electrons_eV": 0.98, "least_unscreened_plasma_energy_over_polarisations_eV": 0.84, "polarisation_of_plasmon_and_onset": "along c", "lowest_plasmon_eV": 23.37, "interband_onset_eV": null, "reflectance_percent": {"450 nm": 53, "550 nm": 52, "633 nm": 52, "650 nm": 52}, "permittivity_at_633_nm": {"ε1": 9.8, "ε2": 24}, "interband_ε2": {"0.5 eV": 29, "0.75 eV": 37, "1 eV": 33, "1.25 eV": 32, "1.5 eV": 31, "2 eV": 24, "3 eV": 18, "5 eV": 11}, "colour_CIELAB": {"L*": 78, "a*": 0, "b*": -1, "C*": 1}, "sunlight_absorbed_by_an_opaque_piece_percent": 45, "daylight_through_a_10_nm_film_percent": 18, "width_of_hyperbolic_range_eV": 0.0, "absorption_of_a_small_sphere_in_water_um2_per_um3": {"400 to 700 nm": 11, "700 to 1350 nm": 3.4}, "mean_interband_ε2_from_800_to_2500_nm": 33}, "ground_state": {"method": "r²SCAN", "program": "dft", "energy_above_hull_meV_per_atom": 7, "magnetic_order": "none"}, "notes_on_the_results": {"notes": ["The free electrons' plasma energy is 0.98 eV (0.8 across c and 1.2 along c). The plasmon is given for light polarised along c, where the crystal conducts best. That polarisation's ε₁ first rises through zero at 0.14 eV, but with an ε₂ of 61 that is too damped to count as a plasmon. The lowest zero that is sharp, or has little loss, is the plasmon at 23.37 eV.", "Up to 8 eV, the mean ε₂ of the transitions between bands has a local peak of 39 at 0.8 eV. For light polarised along c, the ε₂ of the transitions between bands is already over 1 at 0.3 eV, the lowest energy that is looked at, so no onset is given. A clear window, in which it stays under 1 just above the plasmon, is looked for only where the plasmon lies under 5 eV.", "At 633 nm, depending on the polarisation, it reflects 53% across c and 49% along c, a contrast of 5 points by the unrounded values.", "The absorption of a small sphere of it in water has no strong, clear peak between 0.5 and 5 eV, but rises to 45 μm² per μm³ by 5 eV. The sphere's plasmon needs ε₁ near −3.5 and a small ε₂.", "From 5.30 eV to 6.26 eV, ε₁ is negative for one polarisation and positive for another, and that is the widest of several such stretches. But to count as hyperbolic it has to be larger in size than ε₂ in both, and no such range is 0.05 eV wide. Within that stretch it comes nearest at 5.76 eV, where ε is 1.2 + 8.1i across c and −1.3 + 8.8i along c.", "The remaining notes are on the crystal's structure and ground state.", "Started from a learned potential's guess instead, DFT relaxes the crystal into another form, with space group P-6 and 13.88 Å³ per atom, which is 7 meV per atom lower.", "The crystal lies 7 meV per atom above another structure of this formula, one from Alexandria in space group P-6 too but with its atoms arranged differently."]}, "run_times": {"this_property": ["r²SCAN single point with independent-particle optics (21 atoms, 300 k-points, 274 bands, k·p interpolation between the k-points): 59 s on 16 vCPUs (AMD EPYC)."]}}